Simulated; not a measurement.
{"formula": "LaTi4N6", "space_group": "Cmcm", "property": "relaxed structure and formation energy", "method": {"name": "r²SCAN", "program": "dft", "known_error": "On compounds other than oxides and halides in our tests, it missed measured formation enthalpies by 0.06 eV per atom and volumes by 1.6% on average. Its competing phases and elements may have used any of our builds. Put on one zero, their energies agreed within 0.13 meV per atom in nine of ten, but about one magnetic run in fifty ended in another state."}, "notes": ["A learned potential took the relaxation's first steps, and DFT finished it. No distortion of lower symmetry was looked for, except any that an order of spins or orbitals brings, so the crystal may be unstable against one.", "The hull is built from a list of measured and predicted phases of these elements, in the same method. Most of those were relaxed by a learned potential and then loosely by DFT, which in a few left the potential's cell as it was.", "In our tests the cohesive energies of 22 transition metals missed by 0.4 eV per atom on average, and a compound carries its elements' errors in proportion.", "The states at the Fermi level are averaged over about 0.1 eV.", "A label such as Ti1 counts that element's sites, in the structure's order.", "The formation energy is relative to double hcp La, ω-Ti (lower in r²SCAN than its usual form) and N₂ molecules.", "Our list of phases has no other structure of this formula, so none was compared."], "structure": {"cell": {"a": 3.066, "b": 10.045, "c": 15.678}, "sites": [["La", "4c", 0, 0.1533, 0.25], ["Ti", "8f", 0, 0.1046, 0.6305], ["Ti", "8f", 0, 0.3702, 0.5468], ["N", "4a", 0, 0, 0], ["N", "4c", 0, 0.846, 0.25], ["N", "8f", 0, 0.2679, 0.0833], ["N", "8f", 0, 0.4676, 0.6493]], "relaxed_in": "r²SCAN", "before_relaxation": {"source": "a calculated one from the Alexandria database", "space_group": "Cmcm", "cell": {"a": 3.08, "b": 10.085, "c": 15.703}, "sites": [["La", "4c", 0, 0.1545, 0.25], ["Ti", "8f", 0, 0.104, 0.6299], ["Ti", "8f", 0, 0.3697, 0.5469], ["N", "4a", 0, 0, 0], ["N", "4c", 0, 0.8466, 0.25], ["N", "8f", 0, 0.2675, 0.0837], ["N", "8f", 0, 0.4672, 0.6504]]}}, "values": {"formation_energy_eV_per_atom": -1.742, "energy_above_hull_meV_per_atom": 7, "cohesive_energy_eV_per_atom": 6.42, "band_gap_eV": 0.0, "states_at_fermi_level_per_eV_per_atom": 0.22, "unenhanced_sommerfeld_coefficient_mJ_per_K2_per_mol_of_atoms": 0.51, "density_g_per_cm3": 5.7, "volume_Å3_per_atom": 10.97, "magnetic_order": "none", "dimensions_of_bonding": 3, "is_polar": false, "nearest_neighbours_Å": {"Ti–N": 1.88, "La–N": 2.47}, "neighbours": {"La": "9 N (6 at 2.47 to 2.51 and 3 at 2.86 to 3.09 Å), 2 La at 3.07 Å and 10 Ti (2 at 3.20, 4 at 3.43 and 4 at 3.54 Å)", "Ti1": "6 N at 1.94 to 2.30 Å, 7 Ti at 2.97 to 3.19 Å and 3 La (1 at 3.20 and 2 at 3.43 Å) [TiN₆ octahedron, uneven bonds, angles 80 to 101°]", "Ti2": "6 N (1 at 1.88, 4 at 2.14 and 1 at 2.28 Å), 10 Ti at 2.97 to 3.22 Å and 2 La at 3.54 Å [TiN₆ octahedron, uneven bonds, angles 87 to 96°]", "N1": "6 Ti (4 at 2.14 and 2 at 2.30 Å)", "N2": "2 Ti at 1.94 Å (150° apart) and 2 La at 2.47 Å", "N3": "5 Ti (2 at 2.13, 2 at 2.14 and 1 at 2.28 Å) and 1 La at 2.86 Å", "N4": "3 Ti (1 at 1.88 and 2 at 2.08 Å) and 2 La at 2.51 Å"}, "lowest_mixture_of_other_formulas": [{"formula": "Ti8N9", "space_group": "P-1", "share_of_atoms": 0.644, "formation_energy_eV_per_atom": -1.872, "structure_is_from": "our own calculations"}, {"formula": "La3Ti2N6", "space_group": "I4/mmm", "share_of_atoms": 0.333, "formation_energy_eV_per_atom": -1.632, "structure_is_from": "Alexandria"}, {"formula": "N2", "space_group": "Pa-3", "share_of_atoms": 0.023, "formation_energy_eV_per_atom": -0.016, "structure_is_from": "the Materials Project"}], "energy_above_that_mixture_meV_per_atom": 7}, "notes_on_the_results": {"notes": ["Through its 9 N, La shares faces with 2 La and 2 Ti, edges with 8 Ti, and corners with 4 La and 6 Ti. Through its 6 N, Ti1 shares a face with 1 La, edges with 2 La and 7 Ti, and corners with 2 La and 4 Ti (Ti–N–Ti 150 to 180°). Through its 6 N, Ti2 shares edges with 2 La and 10 Ti, and corners with 1 La and 4 Ti (Ti–N–Ti 175 to 180°).", "The relaxed crystal is itself among the listed phases, one from Alexandria.", "No lower state came from starting with parallel spins."]}, "run_times": {"relaxation_and_ground_state": ["The learned potential PET-MAD, first guess at the structure, which DFT may not use (22 atoms): 14 s on 4 vCPUs (Intel Xeon).", "r²SCAN single point, 5 runs (22 atoms): from 15 s (160 k-points, light settings) to 72 s (160 k-points, spin-polarised, light settings) on 4 vCPUs, summing to 2.7 min.", "r²SCAN relaxation, 2 runs (22 atoms): 41 s (384 k-points, 3 steps) and 66 s (160 k-points, 7 steps) on 4 vCPUs (AMD EPYC).", "r²SCAN single point with band energies (22 atoms, 216 k-points, bands at 188 k-points): 42 s on 4 vCPUs (Intel Xeon 6975P-C).", "Together these used 22 vCPU-minutes."]}}